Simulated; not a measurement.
{"formula": "Ca2NiZn3Ge4", "space_group": "P-4m2", "property": "orbital make-up of the electronic states", "method": {"name": "r²SCAN, with Löwdin's projections of the states", "program": "our DFT code", "known_error": "In our tests on 61 crystals, our DFT code and VASP agreed within 0.05 eV on a centre and 1 point on a share nine times in ten, but another choice of orbitals often changes a share by 10 to 60% of itself, and typically moves a centre by 0.1 eV, or by 0.3 for an early metal's d and 0.7 for a metal's p."}, "notes": ["Our DFT code projects the states on free atoms' orbitals, made orthogonal by Löwdin's method, and our own script averages over energy, so counts and shares are approximate.", "A shell's centre is the mean energy of the middle 80% of its filled states, over all its element's atoms, and its marks are the means around their 10% and 90% points. Its count includes its share of the bonds, so a formally empty shell has one too.", "In our tests against measurement (in arXiv:1505.05245 and arXiv:2007.11150), r²SCAN put the d states of Zn and Cd 1.6 to 3.2 eV too high.", "Energies are from the Fermi level, and states are counted down to −12 eV, or −17 for Zn 3d, Ge 4s and Ge 4p. A shell may have gaps between its marks, so its centre is a mean and needn't be a level. Weight in a distant band can pull a mark far out, and the centre too.", "Densities of states are of both spins, and are converged to about 5%, except beside narrow peaks and in dips. Those at the Fermi level are averaged over about 0.1 eV, so beside a steep edge they take in its tail.", "The rest of the states lies in shells that aren't named, such as most elements' outer s, or in no orbital, as between the atoms. Most metals' empty p shells aren't projected on, so their neighbours' counts and shares take in part of that weight.", "The empty d shell of Ca is projected on for the shares, and not for the counts.", "The d shell of Ca is wide enough to take in part of the neighbours' states, so its weight at the Fermi level can be too high."], "structure": {"cell": {"a": 4.169, "c": 10.538}, "sites": [["Ca", "2g", 0, 0.5, 0.2375], ["Ni", "1a", 0, 0, 0], ["Zn", "1b", 0.5, 0.5, 0], ["Zn", "2g", 0, 0.5, 0.6427], ["Ge", "1c", 0.5, 0.5, 0.5], ["Ge", "1d", 0, 0, 0.5], ["Ge", "2g", 0, 0.5, 0.8742]], "relaxed_in": "r²SCAN", "starting_structure": "a calculated one from the Alexandria database"}, "values": {"filled_shells": {"Ni 3d": {"electrons_per_atom": 9.0, "centre_eV": -1.59, "lower_mark_eV": -2.8, "upper_mark_eV": -0.6}, "Zn 3d": {"electrons_per_atom": 9.9, "centre_eV": -7.87, "lower_mark_eV": -8.2, "upper_mark_eV": -7.4}, "Ge 4s": {"electrons_per_atom": 1.7, "centre_eV": -8.72, "lower_mark_eV": -11.2, "upper_mark_eV": -3.3}, "Ge 4p": {"electrons_per_atom": 3.6, "centre_eV": -3.19, "lower_mark_eV": -7.1, "upper_mark_eV": -0.8}}, "states_at_the_fermi_level_per_eV_per_atom": 0.38, "mean_states_per_eV_per_atom_in_ranges_from_the_fermi_level": {"−1.5 to 0 eV": 0.58, "−0.3 to 0 eV": 0.38, "0 to 0.3 eV": 0.38, "0 to 1.5 eV": 0.22}, "shares_at_the_fermi_level_percent": {"Ge 4p": 44, "Ni 3d": 24, "Ca 3d": 14, "Ge 4s": 5, "Zn 3d": 1, "the rest": 11}, "states_at_the_fermi_level_per_eV_per_atom_of_its_element": {"Ca 3d": 0.27, "Ni 3d": 0.94, "Zn 3d": 0.016, "Ge 4s": 0.051, "Ge 4p": 0.42}}, "ground_state": {"method": "r²SCAN", "program": "our DFT code", "energy_above_hull_meV_per_atom": 63, "magnetic_order": "none"}, "notes_on_the_results": {"notes": ["Within 1.5 eV of the Fermi level the density of states, per eV and atom and averaged over about 0.1 eV, is highest (0.83) at −1.45 eV. Within 1.5 eV of the Fermi level it is lowest (0.12) at +0.50 eV."]}, "run_times": {"this_property": ["Our DFT code, r²SCAN single point with density of states, 2 runs (10 atoms, 324 k-points, 1,792-point k-mesh for the density of states): 30 to 37 s each on 16 vCPUs (AMD EPYC).", "Of these, the runs added for the analysis of the shells (methods run: r²SCAN) used 8.0 vCPU-minutes.", "Of these, the runs added for the analysis of the Fermi level (methods run: r²SCAN) used 9.9 vCPU-minutes.", "A calculation may also rest on runs that weren't added for it."]}}